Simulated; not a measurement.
{"property": "adsorption energy", "adsorbate": "tBuNH2", "adsorbate_name": "tert-butylamine", "adsorbate_formula": "C4H11N", "surface": "bare Ir(111)", "series": ["Adsorption of ammonia and the primary amines, RNH2, on bare Ir(111), changing the group R", "Adsorption of tBuNH2 on the close-packed faces of bare metals, changing the metal"], "definition": "The energy of the slab with one adsorbate, less those of the relaxed clean slab and the free adsorbate, so that a negative one means binding. It has no zero-point, thermal or spin–orbit term.", "method": "Plane-wave PAW DFT, with a dipole correction and Gaussian smearing of 0.2 eV, extrapolated to none. r²SCAN+rVV10 relaxed the slabs at a cutoff of 570 eV with a shifted 2×2 mesh, and their energies are single points with a shifted 3×3 mesh. rev-vdW-DF2 and vdW-DF2 each relaxed the lowest structure and its references again, with no search of its own (so a looser form may be lower in it) and with the slab scaled to its own lattice, at 510 eV (570 for vdW-DF2). The free adsorbate is in a box, at Γ with 0.01 eV of smearing, relaxed from a conformer that the learned potential OrbMol chose. The DFT code's cutoffs are the middle of a smooth edge, and its single points have its search for lower electronic states. The slab's runs have no spin.", "slab": "The slab was cut from the bulk crystal, with 4 atomic layers. The lowest 2 are held at the bulk's places. Its cell has 64 Ir, and one adsorbate on one side, which is 0.98 per nm².", "search": "The learned potential PET-MAD with D3 and another learned potential proposed poses from 240 starts and 48 further moves. DFT took a few steps in 4 trials, and went on to relax 3. The search was for the whole molecule, and didn't look for its reactions, whose products may lie much lower. Starts were put in contact, so a barrier may lie between the gas and a structure here.", "known_errors": "Against 16 measured energies of NH₃ and small organic molecules on Cu, Ag, Au and Pt, r²SCAN+rVV10 failed our check. It missed them by 0.22 eV on average (31% of their mean), always binding too strongly, and changes between like cases by 0.22 eV (42%). The other methods' errors in the energies were 11% in rev-vdW-DF2, 34% in vdW-DF2 and 55% in RPBE (4 cases). Against the RPA on its own structures, on Cu, Ru, Mo and TiN, r²SCAN+rVV10 bound molecules more strongly by 0.42 eV on average (44%, in 38 cases), and atoms and radicals by 0.45 eV (12%, in 17). rev-vdW-DF2 did so by 21% and 13%. In 70 random cases, two searches that were at least as thorough as this one differed by over 0.05 eV in five (by up to 1.2 eV, or about 50%), and in a sixth only one of them found a minimum with the molecule whole. So a lower structure is missed in a few per cent or more. In 25 cases, 1.3 to 2 times the area moved the energy by 0.02 eV on average (1%), and 0.19 at most. On ten metallic faces two more held layers moved CO's and O's energies by 0.06 eV on average (2%), and by 0.13 at most. ", "adsorption_energy_eV": {"r²SCAN+rVV10": -1.74, "rev-vdW-DF2": -1.51}, "log10_of_the_desorption_rate_per_s": {"about": "Only an estimate, which takes the binding energy for the barrier. Its prefactor of 1e16 per second is assumed, and could be off by two or three powers of ten. Each 0.1 eV of error in the energy is about another, and r²SCAN+rVV10 mostly binds too strongly, so the true rate is probably higher, and may lie outside the range. A reaction may come first.", "150 °C": {"r²SCAN+rVV10": -5, "range_over_the_functionals": [-5, 3]}, "300 °C": {"r²SCAN+rVV10": 1, "range_over_the_functionals": [1, 6]}}, "in_r²SCAN+rVV10": {"geometry": {"about": "A bond here is a distance within 0.4 Å of the sum of two covalent radii, or 0.3 Å with H.", "binding": "Its N is bonded to 1 Ir of the surface.", "bonds_to_the_surface": {"adsorbate N (which had bonds to 1 C and 2 H) to surface Ir": {"ang": [2.17], "bond_index_ICOBI": [0.4]}}, "height_of_its_lowest_N_over_the_outermost_Ir_ang": 2.26, "its_most_changed_bonds_free_and_adsorbed_ang": {"C–N": [[1.473, 1.508]], "C–C": [[1.533, 1.518], [1.526, 1.518], [1.526, 1.532]]}, "angles_free_and_adsorbed_deg": {"at its bonded N": [[106.1, 109.6, 109.6], [105.4, 107.7, 107.7]]}, "largest_move_in_the_slab_but_for_H_ang": {"Ir": 0.11}, "shortest_distance_to_its_periodic_images_ang": 6.52}, "parts_of_the_energy_eV": {"straining_the_slab": 0.1, "straining_the_adsorbate": 0.1, "joining_the_two_in_those_shapes": -1.94}, "rVV10's_term_within_the_whole_eV": -0.53, "bader_charges_e": {"net_on_the_adsorbate's_atoms": 0.22, "at_its_closest_bonds_before_and_after": {"adsorbate N (which had bonds to 1 C and 2 H)": [-1.03, -1.0], "surface Ir": [-0.07, 0.12]}}, "dipole_of_the_free_adsorbate_debye": 1.21, "work_function_clean_and_covered_eV": [5.63, 4.16], "d_band_centre_of_the_clean_site_from_the_fermi_level_eV": {"Ir": -2.32}, "structure": {"about": "In Å, from the slab's nearest atom, with z along the outward normal.", "cell_ang": [[10.844, 0.0, 0.0], [-5.422, 9.391, 0.0], [0.0, 0.0, 28.0]], "adsorbate": ["C 0.01 0.06 4.57", "C 0.00 -0.75 3.27", "C 1.26 -1.60 3.17", "C -1.25 -1.60 3.19", "N 0.00 0.27 2.15", "H 0.90 0.69 4.63", "H -0.87 0.70 4.64", "H 0.02 -0.61 5.42", "H 1.32 -2.26 4.04", "H 1.24 -2.24 2.28", "H 2.16 -0.99 3.12", "H -2.16 -0.99 3.15", "H -1.31 -2.26 4.06", "H -1.24 -2.24 2.29", "H -0.82 0.87 2.28", "H 0.81 0.87 2.28"], "nearest_atoms_of_the_slab": ["Ir 0.00 0.00 0.00", "Ir 1.37 -2.35 -0.12", "Ir -1.37 -2.35 -0.12", "Ir 1.36 2.38 -0.12", "Ir -1.36 2.38 -0.12", "Ir -2.74 0.01 -0.12", "Ir 2.73 0.01 -0.12", "Ir 0.00 -4.69 -0.11", "Ir 4.07 -2.34 -0.11", "Ir -4.07 -2.34 -0.12", "Ir 2.71 -4.69 -0.12", "Ir -2.71 -4.69 -0.11"]}}, "as_the_other_functionals_relaxed_it": {"rev-vdW-DF2": {"lattice_longer_by_percent": 0.6, "bond_from_its_N_to_Ir_ang": 2.19}, "vdW-DF2": {"lattice_longer_by_percent": 4.0, "bond_from_its_N_to_Ir_ang": 2.29}}, "orbital_levels_from_the_vacuum_eV": {"about": "An empty level within 1.2 eV of the vacuum is left out.", "r²SCAN+rVV10": {"free_adsorbate": {"highest_filled": -5.71}}}, "runs_below": "They are those on the slab with its adsorbate, and any that ran out of memory. The references' had like inputs, and are left out with their warnings. The first steps were stopped after six on purpose, which the DFT code can call a failure.", "run_times": ["relaxations with a learned potential, and not DFT (80 atoms): 21 s on one shared H100.", "search for poses with the learned potential PET-MAD-S 1.6.0 and D3 (80 atoms): 876 s on 16 vCPUs (AMD EPYC).", "r²SCAN+rVV10 first steps from several poses in the DFT code (80 atoms): 1,230 s on 8 vCPUs (AMD EPYC).", "r²SCAN+rVV10 relaxation, 2 runs (80 atoms): 318 to 806 s each on 8 vCPUs (AMD EPYC).", "r²SCAN+rVV10 single point (80 atoms): 951 s on 8 vCPUs (AMD EPYC).", "rev-vdW-DF2 relaxation (80 atoms): 260 s on 8 vCPUs (AMD EPYC).", "rev-vdW-DF2 single point (80 atoms): 145 s on 8 vCPUs (Intel Xeon).", "vdW-DF2 relaxation (80 atoms): 514 s on 8 vCPUs (AMD EPYC).", "vdW-DF2 single point (80 atoms): 174 s on 8 vCPUs (AMD EPYC)."]}